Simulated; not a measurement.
{"formula": "CaPd2Cu3", "space_group": "P6/mmm", "property": "electric field gradients and quadrupole couplings", "method": {"name": "r²SCAN", "program": "our DFT code", "known_error": "In our tests on 74 crystals, 83 quadrupole couplings of various elements lay typically 10% from the measured ones, and within 25% four times in five, though small ones can be far off."}, "notes": ["The gradients are for atoms at rest. Vzz is the tensor's principal value of largest size. A coupling is the size of eQVzz/h, for the isotope's tabulated quadrupole moment Q (Stone, IAEA, INDC(NDS)-0833, 2021).", "The gradient at Pd is what is left of large parts that cancel. In our repeats of gradients over 0.3 × 10²¹ V/m² that passed our other checks, our DFT code's and VASP's sizes differed by over a quarter at 3 of 36 sites of Pd and 12 of 55 of Pt."], "caution": "Some of these results are doubtful; see the notes after them.", "values": {"sites": {"Ca": {"Vzz_1e21_V_per_m2": 4.0, "asymmetry": 0.0, "isotope": "43Ca", "quadrupole_coupling_size_MHz": 3.95, "highest_NQR_line_MHz": 0.846}, "Pd": {"Vzz_1e21_V_per_m2": -4.54, "asymmetry": 0.0, "isotope": "105Pd", "quadrupole_coupling_size_MHz": 72.4, "highest_NQR_line_MHz": 21.7}, "Cu": {"Vzz_1e21_V_per_m2": 4.69, "asymmetry": 0.33, "Vzz_axis": "at right angles to c", "isotope": "63Cu", "quadrupole_coupling_size_MHz": 24.9, "highest_NQR_line_MHz": 12.7}}}, "structure": {"cell": {"a": 5.096, "c": 4.241}, "sites": [["Ca", "1a", 0, 0, 0], ["Pd", "2c", "1/3", "2/3", 0], ["Cu", "3g", 0.5, 0, 0.5]], "relaxed_in": "r²SCAN", "starting_structure": "a calculated one from the Alexandria database"}, "ground_state": {"method": "r²SCAN", "program": "our DFT code", "energy_above_hull_meV_per_atom": 9, "magnetic_order": "none"}, "notes_on_the_results": {"notes": ["By Löwdin's projections, Cu's d orbitals hold 9.78 electrons, and dxy + dx²−y² − (dxz + dyz)/2 − dz² is −0.04, with z along the axis of Vzz. These counts move charge from anions to cations, so they compare only between sites with like neighbours, and to about 0.03 electron. A positive imbalance makes Vzz more positive, but uneven p orbitals, which aren't counted, often outweigh it.", "At Ca and Pd, a coarser mesh of k-points may change the gradient by up to a quarter, or by 0.04 × 10²¹ V/m² where it is small."]}, "run_times": {"this_property": ["Our DFT code, r²SCAN single point with electric field gradients, 2 runs (6 atoms): 21 s (2,535 k-points) and 39 s (4,864 k-points) on 4 vCPUs (AMD EPYC).", "Our DFT code, r²SCAN single point (6 atoms, 1,200 k-points): 20 s on 4 vCPUs (AMD EPYC).", "Together these used 5.3 vCPU-minutes."]}}